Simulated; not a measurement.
{"step": "SiCl* + H* → HCl* + Si*", "face": "tetragonal MoSi₂(110)", "about": "Part of a network of reactions for the thermal atomic layer deposition of MoSi2 on itself. The slab was cut from the crystal at rev-vdW-DF2's lattice (a = 3.215, c = 7.867 Å), and is 6.8 Å thick, with its lowest 50% of atoms held and Mo and Si outermost. In rev-vdW-DF2 its surface energy is 8% above that of the lowest face that was tried, (112), at chemical potentials midway between those of the film's equilibria with its two neighbouring solids. In rev-vdW-DF2's tests of this slab with Cl, CO and an adatom, a finer k-mesh than the energies' moved an energy of adsorption by up to 0.005 eV (0.2%), a wider cell (where the site was the same) by 0.007 eV (0.3%), and more held layers by 0.04 eV (2.1%), where the percentages are of those energies' mean size. The film is taken to be this form of the crystal, though it may grow in another, or be amorphous.", "method": "Plane-wave PAW DFT in our DFT code. rev-vdW-DF2 made the structures and vibrations, from starts that learned potentials proposed, and r²SCAN+rVV10, optB88-vdW and RPBE are single points on those structures. optB88-vdW is close kin to rev-vdW-DF2, so their agreement shows little, and RPBE has no dispersion, so it binds large fragments too weakly. A star marks what is adsorbed. Each fragment is alone in its cell on a clean face, where a film that grows is crowded and rough. Energies are electronic, with no zero-point energy unless they say so. The slab is Mo28Si56, with its lowest 42 atoms held, in a cell of 1.25 nm² by 22.5 Å, with a dipole correction. Its k-mesh is 2×2 shifted for structures and 3×3 for energies, which are extrapolated from a Gaussian smearing of 0.2 eV. Each energy had a search for lower electronic states. rev-vdW-DF2's also tested for a magnet, and the other methods have spin only where it found one. Wavenumbers are with the slab held still, so by the reduced mass the stretch of a bond to one of its atoms is too low, by up to about half where that atom is much the lighter. Reactants and products are each at their lowest found, and apart, from runs that aren't among those timed here. Atoms count as bonded within 1.22 times the sum of their covalent radii plus 0.1 Å, and hollows of different stacking aren't told apart.", "search": "The learned potential PET-MAD began 36 scans and 80 guesses with the bonds half made, and refined the lowest. Another learned potential climbed from 32 copies of the lowest tops. DFT tried 1 of the lowest paths, and a lower one may exist. Moves between sites and conformers are taken to be faster than the step. One calculator jumped between all these structures, which is the likely cause of any warning on its trajectory's energy.", "known_errors": ["Against 15 barriers of small molecules on Ru, Rh, Ir and NiAl, derived from measurements (three are those of functionals that match molecular beams, one of them RPBE), the mean absolute error was 0.41 eV (46% of the mean size) in rev-vdW-DF2, 0.50 (55%) in r²SCAN+rVV10, 0.35 (39%) in optB88-vdW and 0.16 (18%) in RPBE. On average rev-vdW-DF2 put the 7 from the gas 0.56 eV (77%) too low, the 5 splittings on the surface 0.29 eV (31%) too low and the 3 recombinations 0.28 eV (22%) too high. In rev-vdW-DF2, 29 differences between them of over 0.2 eV (0.87 on average) were 58% off, and 86% had the right sign. So rev-vdW-DF2 missed our pass mark (0.2 eV and 25%, with differences under 50% off and 85% right in sign). RPBE met it. Trends between faces are barely tested. No measured case had a halogen, a precursor or a large ligand, or was on Mo or a silicide.", "A random 162 steps were searched again on PET-MAD alone, about three times as hard and from another seed. In rev-vdW-DF2 its top was over 0.1 eV lower (about 14% of a typical barrier) in 24, and that much higher in 11. Only 10 of the lower ones were converged saddles that lead to the products, and those were at most 0.5 eV lower.", "As a test of the program alone, VASP made r²SCAN+rVV10 single points on the same structures for 1099 steps of smaller fragments without spin. Its barriers differed from our DFT code's by a mean 0.004 eV (0.6% of their mean size), and by at most 0.03."], "outcome": "On the lowest proposed path DFT couldn't converge this step's saddle, so the barrier is only an estimate, which may be too high or too low. The top is no stationary point: DFT relaxed it with its reacting coordinates held where PET-MAD's path was highest, and with springs on any other bond within the adsorbate that was about to part. ", "reaction_energy_eV": {"rev-vdW-DF2": 0.75, "r²SCAN+rVV10": 0.81, "optB88-vdW": 0.78, "RPBE": 0.91, "range": "0.16 eV, 20% of their mean size (0.06 eV without RPBE)", "signs": "agree"}, "in_rev-vdW-DF2": {"apart": {"SiCl*": "Si to 2 Mo and 2 Si", "H*": "H to 1 Mo", "HCl*": "Cl to 1 Mo", "Si*": "Si to 2 Mo and 2 Si"}, "at_the_top": {"bonds_to_the_slab_Å": {"Si1–Si(s)": [2.31, 2.31], "Si1–Mo(s)": [2.9, 2.94]}, "own_bonds_Å": {"Cl2–H3": 1.35}, "bader_charge_e": -0.16, "bader_charges_e": {"Si1": 0.01, "Cl2": -0.38, "H3": 0.22}, "work_function_eV": {"clean": 4.45, "with_it": 4.86}, "d_band_centre_of_the_bonded_atoms_when_clean_eV": -0.11, "largest_move_of_a_slab_atom_Å": 0.17, "wavenumbers_cm-1": "68i 43i 68 109 137 273 340 499 1896"}}, "run_times": ["a search for a fragment's poses with the learned potential PET-MAD (86 atoms): 76 s on 16 vCPUs (AMD EPYC).", "a search for a step's saddles with the learned potential PET-MAD (87 atoms): 3,459 s on 16 vCPUs (AMD EPYC).", "rev-vdW-DF2 search for a saddle and its ends in our DFT code, with the learned potential PET-MAD choosing the steps (87 atoms): 1,151 s on 16 vCPUs (AMD EPYC).", "rev-vdW-DF2 relaxation of a slab in our DFT code (84 atoms): 23 s on 16 vCPUs (AMD EPYC).", "rev-vdW-DF2 single point on a slab in our DFT code, with a search for lower electronic states, 3 runs (84 to 87 atoms): 35 to 821 s each on 16 vCPUs (AMD EPYC, Intel Xeon).", "r²SCAN+rVV10 single point on a slab in our DFT code, with a search for lower electronic states, 2 runs (84 to 87 atoms): 224 to 251 s each on 16 vCPUs (Intel Xeon).", "optB88-vdW single point on a slab in our DFT code, with a search for lower electronic states, 2 runs (84 to 87 atoms): 49 to 63 s each on 16 vCPUs (Intel Xeon).", "RPBE single point on a slab in our DFT code, with a search for lower electronic states, 2 runs (84 to 87 atoms): 101 to 102 s each on 16 vCPUs (Intel Xeon).", "searches for saddles and their ends with a learned potential, and not DFT (87 atoms): 38 s on one shared H100.", "rev-vdW-DF2 force constants of an adsorbate by finite differences in our DFT code (87 atoms): 338 s on 16 vCPUs (AMD EPYC)."]}